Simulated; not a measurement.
{"formula": "BaSr2Au8Sn3", "space_group": "C2/m", "property": "relaxed structure and formation energy", "method": {"name": "r²SCAN", "program": "dft", "known_error": "On alloys and other crystals with few anions or none in our tests, it missed measured formation enthalpies by 0.05 eV per atom and volumes by 1.5% on average. Its competing phases and elements may have used any of our builds. Put on one zero, their energies agreed within 0.13 meV per atom in nine of ten, but about one magnetic run in fifty ended in another state."}, "notes": ["A learned potential took the relaxation's first steps, and DFT finished it. No distortion of lower symmetry was looked for, except any that an order of spins or orbitals brings, so the crystal may be unstable against one.", "The values with spin–orbit coupling rest on a further run, with no atom moved. All the others leave it out.", "The hull is built from a list of measured and predicted phases of these elements, in the same method. Most of those were relaxed by a learned potential and then loosely by DFT, which in a few left the potential's cell as it was.", "In our tests the cohesive energies of 22 transition metals missed by 0.4 eV per atom on average, and a compound carries its elements' errors in proportion.", "The states at the Fermi level are averaged over about 0.1 eV.", "A label such as Au1 counts that element's sites, in the structure's order.", "The formation energy is relative to bcc Ba, fcc Sr (ferromagnetic in r²SCAN, unlike the real metal; the moments lower that metal by about 8 meV per Sr atom), fcc Au and grey Sn.", "Our list of phases has no other structure of this formula, so none was compared.", "r²SCAN puts grey tin, the reference for Sn, about 0.1 eV per atom too far below white tin, the metal (against the real difference in Mehl et al., arXiv:2010.07168). So a metal's formation energy can be about 0.1 eV too high for each Sn atom, as our fit to measured intermetallics also finds, with a wide scatter. That changes its energy above the hull only where elemental Sn is a competing phase."], "structure": {"cell": {"a": 17.495, "b": 4.671, "c": 9.784, "beta": 122.92}, "sites": [["Ba", "2a", 0, 0, 0], ["Sr", "4i", 0.3002, 0, 0.3411], ["Au", "4i", 0.1215, 0, 0.3949], ["Au", "4i", 0.1373, 0, 0.8376], ["Au", "4i", 0.3497, 0, 0.7273], ["Au", "4i", 0.4912, 0, 0.3031], ["Sn", "2c", 0, 0, 0.5], ["Sn", "4i", 0.3259, 0, 0.9821]], "relaxed_in": "r²SCAN", "before_relaxation": {"source": "a calculated one, made by putting other elements into a structure from the Materials Project or the Crystallography Open Database and relaxing it with the learned potential PET-OMat", "space_group": "C2/m", "cell": {"a": 17.583, "b": 4.788, "c": 9.784, "beta": 123.35}, "sites": [["Ba", "2a", 0, 0, 0], ["Sr", "4i", 0.3009, 0, 0.3332], ["Au", "4i", 0.1282, 0, 0.4067], ["Au", "4i", 0.1383, 0, 0.8434], ["Au", "4i", 0.3435, 0, 0.7141], ["Au", "4i", 0.4944, 0, 0.3037], ["Sn", "2c", 0, 0, 0.5], ["Sn", "4i", 0.3274, 0, 0.9812]]}}, "values": {"formation_energy_eV_per_atom": -0.595, "energy_above_hull_meV_per_atom": 19, "cohesive_energy_eV_per_atom": 3.65, "band_gap_eV": 0.0, "states_at_fermi_level_per_eV_per_atom": 0.37, "unenhanced_sommerfeld_coefficient_mJ_per_K2_per_mol_of_atoms": 0.88, "density_g_per_cm3": 11.11, "volume_Å3_per_atom": 23.97, "magnetic_order": "none", "formation_energy_with_spin_orbit_eV_per_atom": -0.594, "band_gap_with_spin_orbit_eV": 0.0, "states_at_fermi_level_with_spin_orbit_per_eV_per_atom": 0.38, "dimensions_of_bonding": 3, "is_polar": false, "nearest_neighbours_Å": {"Au–Sn": 2.74, "Au–Au": 2.79, "Sr–Au": 3.19, "Ba–Au": 3.24}, "neighbours": {"Ba": "12 Au at 3.24 to 3.84 Å and 4 Sn at 3.77 Å", "Sr": "10 Au at 3.19 to 3.56 Å and 5 Sn (2 at 3.57, 2 at 3.77 and 1 at 3.78 Å)", "Au1": "5 Au (2 at 2.79, 2 at 3.04 and 1 at 3.52 Å), 1 Sn at 2.82 Å, 3 Sr (2 at 3.19 and 1 at 3.44 Å) and 1 Ba at 3.24 Å", "Au2": "4 Sn (2 at 2.78, 1 at 2.80 and 1 at 2.84 Å), 2 Au at 3.01 Å, 2 Sr at 3.43 Å and 1 Ba at 3.53 Å", "Au3": "1 Sn at 2.74 Å, 4 Au (2 at 2.79, 1 at 2.96 and 1 at 3.52 Å), 3 Sr (2 at 3.30 and 1 at 3.39 Å) and 2 Ba at 3.44 Å", "Au4": "3 Sn (1 at 2.89 and 2 at 2.98 Å), 5 Au (1 at 2.96, 2 at 3.01 and 2 at 3.04 Å), 2 Sr at 3.41 and 3.56 Å and 2 Ba at 3.84 Å [1 more Au at 3.69 Å]", "Sn1": "8 Au (2 at 2.82, 2 at 2.84 and 4 at 2.98 Å) [distorted cube]", "Sn2": "5 Au at 2.74 to 2.89 Å, 3 Sr (2 at 3.57 and 1 at 3.78 Å), 2 Sn at 3.69 Å and 2 Ba at 3.77 Å"}, "lowest_mixture_of_other_formulas": [{"formula": "BaAu2Sn2", "space_group": "P4/nmm", "share_of_atoms": 0.357, "formation_energy_eV_per_atom": -0.641}, {"formula": "Sr3Au8Sn3", "space_group": "Pnnm", "share_of_atoms": 0.333, "formation_energy_eV_per_atom": -0.597, "structure_is_from": "the Materials Project"}, {"formula": "SrAu5", "space_group": "P6/mmm", "share_of_atoms": 0.191, "formation_energy_eV_per_atom": -0.482, "structure_is_from": "the Materials Project"}, {"formula": "SrAu2", "space_group": "Imma", "share_of_atoms": 0.119, "formation_energy_eV_per_atom": -0.793, "structure_is_from": "the Materials Project"}], "energy_above_that_mixture_meV_per_atom": 19}, "notes_on_the_results": {"notes": ["No lower state came from starting with parallel spins."]}, "run_times": {"relaxation_and_ground_state": ["The learned potential PET-MAD, first guess at the structure, which DFT may not use (14 atoms): 13 s on 4 vCPUs (Intel Xeon).", "r²SCAN single point, 5 runs (14 atoms): from 16 s (96 k-points, light settings) to 72 s (288 k-points) on 4 vCPUs, summing to 3.5 min.", "r²SCAN relaxation (14 atoms, 135 k-points, 7 steps): 5 s on one H100 GPU.", "r²SCAN single point with band energies (14 atoms, 135 k-points, bands at 218 k-points): 3.5 min on 4 vCPUs (Intel Xeon).", "r²SCAN single point with density of states (14 atoms, 72 k-points, 576-point k-mesh for the density of states): 34 s on 4 vCPUs (Intel Xeon 6975P-C).", "r²SCAN+SOC single point with density of states (14 atoms, 72 k-points, 576-point k-mesh for the density of states): 2.4 min on 16 vCPUs (Intel Xeon).", "Together these used 70 vCPU-minutes and 5 s of an H100."]}}